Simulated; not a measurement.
{"formula": "KCrHfS4", "space_group": "P2/m", "property": "refractive index and optical absorption", "method": {"name": "r²SCAN by independent particles, moved to HSE06's gap, without excitons, local fields, phonons or spin–orbit coupling", "program": "dft", "known_error": "We have no test on magnets, and in our tests on 54 other crystals with direct gaps over 1.2 eV, it missed the refractive index measured below the gap by 3% on average."}, "notes": ["In a magnet one shift for all transitions is crude, and those within an ion's own shell, which colour many such crystals, are missing.", "HSE06 can open a false gap in a magnetic chalcogenide, pnictide or intermetallic compound of V, Cr, Fe, Co or Ni that is really a metal, or make a real gap far too wide: in one of our tests three times the measured one.", "The onsets share the error of HSE06's gap. In our tests on 44 magnetic insulators of 3d metals, HSE06 missed the measured gap, mostly an edge of absorption, by 0.7 eV on average, and was usually too wide.", "The remaining notes are on the crystal's structure and ground state.", "r²SCAN can choose the wrong magnetic order, or give one to a crystal that really has none."], "caution": "The crystal's structure or ground state is in some doubt; see the notes after the results.", "values": {"refractive_index_at_long_wavelengths": 2.44, "electronic_permittivity": 5.97, "refractive_index_at_589_nm": 2.74, "refractive_index_at_589_nm_by_polarisation": {"nearly perpendicular to the ab plane": 2.35, "at 3° from a": 2.86, "along b": 2.98}, "birefringence_at_long_wavelengths": 0.357, "birefringence_at_589_nm": 0.63, "abbe_number": null, "onset_of_direct_absorption_at_1_per_μm_eV": 2.39, "onset_above_band_gap_eV": 0.19, "onset_of_direct_absorption_at_10_per_μm_eV": 2.65, "direct_absorption_at_589_nm_per_μm": 0, "efficiency_of_an_ideal_solar_cell_0.5_μm_thick_by_direct_absorption_percent": 14.0}, "structure": {"cell": {"a": 6.136, "b": 3.641, "c": 7.65, "beta": 91.79}, "sites": [["K", "1a", 0, 0, 0], ["Cr", "1c", 0, 0, 0.5], ["Hf", "1h", 0.5, 0.5, 0.5], ["S", "2m", 0.3336, 0, 0.6853], ["S", "2n", 0.1456, 0.5, 0.3227]], "relaxed_in": "r²SCAN", "starting_structure": "a calculated one, made by putting other elements into a structure from the Materials Project or the Crystallography Open Database and relaxing it with the learned potential PET-OMat"}, "ground_state": {"method": "r²SCAN", "program": "dft", "energy_above_hull_meV_per_atom": 0, "magnetic_order": "antiferromagnetic"}, "notes_on_the_results": {"notes": ["Every transition is moved up by 0.52 eV, which makes the least direct gap 2.22 eV, as in HSE06. The band gap in HSE06 is 2.20 eV, and without phonons nothing is absorbed between the two.", "The transition across r²SCAN's least direct gap is weak: its Kane energy 2|p|²/m is 0.08 eV, as a mean over polarisations. The first transition at that point whose mean Kane energy is 1 eV or more lies 0.42 eV higher.", "Some polarisation reaches 1 per μm at 2.38 eV, and at 2.65 eV all of them do, a spread of 0.27 eV. The first polarisation lies along b and the last at 14° from c, 90° apart.", "Up to 9 eV, the mean ε₂, smoothed by 0.1 eV, has peaks of 6.0 at 3.5 eV, 6.2 at 4.1 eV, 6.0 at 6.6 eV and 4.4 at 8.2 eV.", "The mean index rises by 0.3377 from 656 to 486 nm, for an Abbe number of 5.2, which doesn't count, since the crystal absorbs at or near those wavelengths.", "Sunlight (AM1.5G) offers 10.7 mA/cm² above the band gap of 2.20 eV, of which a film 500 nm thick on a mirror, with no reflection at its front, absorbs 8.1. With only the radiative loss of a perfect absorber with that gap, a film's efficiency would be 14.0%.", "The remaining notes are on the crystal's structure and ground state.", "Without a U, the gap in r²SCAN of a compound with moments on an open d shell can be several times too narrow."]}, "run_times": {"this_property": ["HSE06 single point with band energies (14 atoms, 30 k-points, bands at 9 k-points, spin-polarised): 37 s on 16 vCPUs (AMD EPYC).", "r²SCAN single point with independent-particle optics (14 atoms, 108 k-points, 156 bands, k·p interpolation between the k-points, spin-polarised): 61 s on 16 vCPUs (AMD EPYC).", "r²SCAN single point with independent-particle optics (14 atoms, 108 k-points, 1 k-point for the optics, 45 empty bands, spin-polarised): 35 s on 16 vCPUs (AMD EPYC).", "Together these used 35 vCPU-minutes."]}}